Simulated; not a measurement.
{"formula": "La2N2S", "space_group": "C2/c", "property": "electronic permittivity and Born charges", "method": {"name": "HSE06 perturbation theory, with the ions held, on the structure from r²SCAN", "program": "dft", "known_error": "In our tests of HSE06 on 19 crystals without moments, the electronic permittivity was typically 2% from the measured one, and at worst 35% too low."}, "notes": ["Those differ slightly, which adds to the error of any difference between the runs, and can by itself fail a check.", "The indices and the reflectance, at normal incidence, hold well below the gap and above the vibrations, and the polarisability is by Clausius and Mossotti's relation. A single permittivity is a mean over directions, and the single index and the reflectance follow from the mean electronic permittivity. The principal indices are listed lowest first, and the birefringence is their spread.", "Tensors have x along a and y in the plane of a and b, and a Born tensor is that of the atom at its site's listed position, with a row for each direction of the field.", "The structure's stability wasn't tested in HSE06."], "caution": "Some of these results are doubtful; see the notes after them.", "structure": {"cell": {"a": 13.891, "b": 4.204, "c": 6.689, "beta": 101.44}, "sites": [["La", "8f", 0.1432, 0.2147, 0.146], ["N", "8f", 0.221, 0.366, 0.5303], ["S", "4e", 0, 0.7248, 0.25]], "relaxed_in": "r²SCAN", "starting_structure": "a calculated one from the Alexandria database"}, "values": {"electronic_permittivity": 7.74, "refractive_index": 2.78, "principal_refractive_indices": [2.661, 2.839, 2.842], "birefringence": 0.181, "reflectance_below_the_gap": 0.222, "electronic_polarisability_Å3_per_formula_unit": 15.8, "electronic_permittivity_tensor": [[7.15, 0, -0.25], [0, 8.08, 0], [-0.25, 0, 7.99]], "born_charges_e": [{"site": "La", "mean": 4.13, "tensor": [[3.69, 0.35, -0.15], [0.23, 4.49, -0.17], [-0.19, -0.44, 4.2]]}, {"site": "N", "mean": -2.8, "tensor": [[-2.12, 0.52, 0.33], [0.32, -3.27, -0.12], [0.28, -0.44, -3.01]]}, {"site": "S", "mean": -2.66, "tensor": [[-3.15, 0, -0.36], [0, -2.44, 0], [-0.18, 0, -2.39]]}]}, "ground_state": {"method": "r²SCAN", "program": "dft", "energy_above_hull_meV_per_atom": 0, "magnetic_order": "none"}, "notes_on_the_results": {"notes": ["The field's k-mesh was a little too coarse. So HSE06's response is corrected by two thirds of the change that r²SCAN shows from that mesh to a converged one, since HSE06's electronic permittivity changed by about that share in our tests. Uncorrected, the mean electronic permittivity is 7.62.", "Where the gap without exact exchange is narrow or closed, as it is here, HSE06's electronic permittivity can be far off.", "The remaining notes are on the crystal's structure and ground state.", "At its size, the gap in r²SCAN is typically 20 to 40% too narrow, by our tests, and can be under half the real one."]}, "run_times": {"this_property": ["HSE06 single point (10 atoms, 50 k-points): 16 s on 16 vCPUs (AMD EPYC).", "HSE06 DFPT permittivity and Born charges with their ground state (10 atoms, 50 k-points): 16 min on 16 vCPUs (AMD EPYC).", "r²SCAN DFPT permittivity and Born charges with their ground state (10 atoms, 50 k-points): 34 s on 16 vCPUs (AMD EPYC).", "r²SCAN DFPT permittivity and Born charges with their ground state (10 atoms, 128 k-points, further k-points of its own for the field's response): 42 s on 16 vCPUs (AMD EPYC).", "Together these used 4.7 vCPU-hours."]}}